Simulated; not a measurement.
{"formula": "NaRhSeS", "space_group": "R3m", "property": "spin–orbit splittings at the band edges", "method": {"name": "r²SCAN with spin–orbit coupling", "program": "dft", "known_error": "In our tests on 11 semiconductors with no atom heavier than tellurium, r²SCAN's split-off energies were typically 5% under the measured ones (in Carrier and Wei, arXiv:cond-mat/0403409), while its gaps are usually too narrow, and its spin splittings have had only one test against measurement (Sakano et al., arXiv:1205.3005)."}, "notes": ["The bands, and so the gap, were made self-consistent with spin–orbit coupling, with no atom moved.", "Coordinates of k are in the reciprocal axes of the conventional cell."], "values": {"r²SCAN_gap_without_the_coupling_eV": 0.96, "r²SCAN_gap_with_the_coupling_eV": 0.92, "valence_top_at": "near k = (0.08, 0.09, 1.47)", "conduction_bottom_at": "near k = (0, 0.26, 0.94)", "valence_spin_splitting_meV": 41, "conduction_spin_splitting_meV": 20}, "structure": {"cell": {"a": 3.674, "c": 19.879}, "sites": [["Na", "3a", 0, 0, 0], ["Rh", "3a", 0, 0, 0.1572], ["Se", "3a", 0, 0, 0.5559], ["S", "3a", 0, 0, 0.764]], "relaxed_in": "r²SCAN", "starting_structure": "a calculated one from the Alexandria database"}, "ground_state": {"method": "r²SCAN", "program": "dft", "energy_above_hull_meV_per_atom": 38, "magnetic_order": "none"}, "notes_on_the_results": {"notes": ["Without the coupling, neither edge is a threefold level that lies clear of the other bands, so no split-off energy is given.", "Spins at the valence edge: the band's two branches lie 41 meV apart. The edge is a valley away from the k-points at which time reversal makes them meet, so it has no linear coefficient.", "Spins at the conduction edge: the band's two branches lie 20 meV apart. The edge is a valley away from the k-points at which time reversal makes them meet, so it has no linear coefficient.", "The remaining notes are on the crystal's structure and ground state.", "At its size, the gap in r²SCAN is typically 20 to 40% too narrow, by our tests, and can be under half the real one."]}, "run_times": {"this_property": ["r²SCAN+SOC single point with band energies (4 atoms, 108 k-points, with a search for the band edges over many further k-points): 26 s on 4 vCPUs (Intel Xeon)."]}}